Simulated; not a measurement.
{"formula": "Cu2ZnSnSe4", "space_group": "I-4", "property": "point defect", "of": {"defect": "Se vacancy"}, "method": {"name": "HSE06 supercell at one k-point, with the atoms relaxed from where r²SCAN left them after a search in PBEsol, and corrected for its size, with r²SCAN's changes of energy in a larger supercell of 96 atoms", "program": "VASP 6.6.1, with our DFT code for the band gap and the permittivities, and pydefect 0.10.1 for the correction", "known_error": "Seven anion vacancies' levels were 0.5 eV from measured ones on average; those tests had no larger supercell, no relaxation in the hybrid and no host whose gap r²SCAN closes."}, "notes": ["The values leave out spin–orbit coupling.", "The remaining notes are on the crystal's structure and ground state.", "r²SCAN puts Cu's and Ag's filled d levels too high, so such a compound's gap is typically 0.6 to 1.1 eV too narrow, and can close."], "caution": "Some of these results are doubtful; see the notes after them.", "structure": {"cell": {"a": 5.699, "c": 11.383}, "sites": [["Cu", "2a", 0, 0, 0], ["Cu", "2c", 0, 0.5, 0.25], ["Zn", "2b", 0, 0, 0.5], ["Sn", "2d", 0, 0.5, 0.75], ["Se", "8g", 0.2332, 0.2591, 0.1201]], "relaxed_in": "r²SCAN", "starting_structure": "a calculated one from the Materials Project"}, "values": {"host_band_gap_eV": 0.99, "stable_charges": [0], "further_charges_may_be_stable": true, "transition_levels": []}, "ground_state": {"method": "r²SCAN", "program": "our DFT code", "energy_above_hull_meV_per_atom": 6, "magnetic_order": "none"}, "notes_on_the_results": {"notes": ["Charges from +2 to 0 were calculated, in a supercell of 48 atoms whose images lie 10.7 Å apart. There, at one mean-value k-point, away from Γ, VASP relaxed six defect structures with PBEsol, and then, with r²SCAN, the best at each charge that the defect held. A relaxation stops, often at its first step in the second functional, once it is predicted to gain under 4 meV more in the first or 8 meV in the second, and that gain is counted. One that runs out of steps may have up to 50 meV left. The size correction (after Kumagai and Oba) uses a static permittivity of 13.8 to 13.9 by axis, from our DFT code's perturbation theory with r²SCAN. That functional gives this crystal a direct gap of only 0.07 eV, so the permittivity is a rough one, from a coarse k-mesh that avoids the points of high symmetry.", "VASP then relaxed the perfect cell and one of the defect's structures in HSE06, on the same lattice. The perfect cell's atoms moved by up to 0.03 Å, which gained 0.13 eV, and the defect's structures were given the same moves beforehand. The valence-band top is the perfect cell's highest level, moved by r²SCAN's step from its k-point to the true top. The gap of 0.99 eV is HSE06's by our DFT code on r²SCAN's structure, plus the 0.21 eV by which relaxing widened it at the cell's k-point.", "With r²SCAN, VASP also relaxed the states that are stable or nearly so in a larger supercell, of 96 atoms whose images lie 13.4 Å apart, and corrected them likewise. That changed their energies by +0.09 eV at 0. HSE06 wasn't run in that cell, and its energies at those charges are given the same changes.", "The defect is neutral at every Fermi level, with no level found in the gap. No positive state was found to be stable in the gap. No negative state was found to be stable in the gap.", "Counting from the valence-band top, the study from r²SCAN's energies, in HSE06's gap of 0.78 eV on r²SCAN's structure, has no level in the gap.", "At a charge of 0, its 2 nearest Cu (at first 2.43 Å away) move about 0.5 Å outwards, its nearest Zn (at first 2.45 Å away) moves about 0.5 Å outwards, and its nearest Sn (at first 2.56 Å away) moves about 0.6 Å inwards.", "The defect's own relaxation in HSE06 gained 0.02 eV at 0.", "No run was made at a negative charge, since the search stops where PBEsol shows no level of the defect's own for more electrons, so such a state isn't ruled out."]}, "run_times": {"this_property": ["Our DFT code, r²SCAN single point (8 atoms, 4×4×4 k-mesh): 9 s on 4 vCPUs (AMD EPYC).", "Our DFT code, HSE06 single point with band energies, 2 runs (8 atoms, 75 k-points): 54 s (bands at 1 k-point) and 71 s (bands at 3 k-points) on 16 vCPUs (AMD EPYC).", "Our DFT code, HSE06 single point (8 atoms, 75 k-points): 39 s on 16 vCPUs (AMD EPYC).", "Our DFT code, r²SCAN single point with band energies (8 atoms, 5×5×5 k-mesh, bands at 4 k-points): 10 s on 4 vCPUs (AMD EPYC).", "Our DFT code, r²SCAN DFPT permittivity and Born charges with their ground state (8 atoms, 4×4×4 k-mesh): 3.3 min on 16 vCPUs (AMD EPYC).", "Our DFT code, r²SCAN DFPT Γ-point phonons with their ground state (8 atoms, 4×4×4 k-mesh): 13 min on 16 vCPUs (AMD EPYC).", "pydefect, finite-size charge corrections, 3 runs: 2 s each on 4 vCPUs (AMD EPYC), summing to 6 s.", "Its runs, timed or not, include those on the perfect crystal, and the semilocal search for the defect's structures."]}}